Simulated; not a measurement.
{"formula": "LiPaI4", "space_group": "C2/m", "property": "effective masses", "method": {"name": "r²SCAN+rVV10 without spin–orbit coupling or phonons, as the bare bands' conductivity masses, averaged over each edge's carriers at 300 K", "program": "The DFT code and BoltzTraP2 26.3.1", "known_error": "We have no test on magnets or on bands as narrow as its holes', whose masses depend strongly on the functional, and whose real carriers often hop as small polarons."}, "notes": ["The layers lie in the bc plane.", "A carrier's mass is the harmonic mean over directions.", "The distance to the next band is the least at one k-point, among the states within 0.1 eV of the edge.", "A density-of-states mass is that of one band with both spins which would hold as many carriers.", "The moments are held in their order, which a real crystal may have lost at 300 K. Another order, even of nearly the same energy, can halve or double a heavy mass.", "Values are capped at 50 mₑ. A heavier mass is only rough, and the interpolation's noise can make it far too light.", "In reality an actinide's 5f bands are much changed by spin–orbit coupling and by correlation, which are left out, so the figures for any edge that is made of them are only a rough guide.", "Coordinates of k are in the reciprocal axes of the conventional cell.", "The remaining notes are on the crystal's structure and ground state.", "Few compounds of Pa have been made, so a missing competing phase is likelier than usual.", "A partly filled 5f shell has several states in r²SCAN, and a calculation can end in one that is up to 0.1 eV per atom above the lowest, with another gap and another ranking of the magnetic orders.", "r²SCAN puts the filled 5f levels of protactinium too high and the empty ones too low, so the real gap may be much wider than r²SCAN's, as it was by 1.5 to 2 eV in our tests of three dioxides.", "With spin–orbit coupling a gap in r²SCAN+rVV10 is usually too narrow, so it needn't be nearer the real one than the gap without.", "r²SCAN+rVV10 can choose the wrong magnetic order, or give one to a crystal that really has none."], "caution": "The crystal's structure or ground state is in some doubt; see the notes after the results.", "values": {"electron_mass_mₑ": 1.5, "electron_masses_by_direction_mₑ": {"along c": 0.74, "along b": 1.7, "normal to the bc plane": 42}, "electron_mass_within_layers_mₑ": 1.0, "electron_density_of_states_mass_mₑ": 2.0, "effective_density_of_conduction_states_at_300_K_per_cm3": 7.1e+19, "conduction_bottom_at": "zone-boundary point k = (0.5, 0.5, −0.5)", "distance_to_the_next_conduction_band_of_its_spin_eV": 0.12, "distance_to_the_conduction_bottom_of_the_other_spin_eV": 0.22, "hole_mass_mₑ": 4.3, "hole_masses_by_direction_mₑ": {"along b": 1.4, "at 2° from c": "over 50", "at 2° from the normal to the bc plane": "over 50"}, "hole_mass_within_layers_mₑ": 2.9, "hole_density_of_states_mass_mₑ": 6.7, "effective_density_of_valence_states_at_300_K_per_cm3": 4.3e+20, "valence_top_at": "zone-boundary point k = (0.5, 0.5, 0)", "distance_to_the_next_valence_band_of_its_spin_eV": 0.02, "distance_to_the_valence_top_of_the_other_spin_eV": 2.28}, "structure": {"cell": {"a": 16.333, "b": 4.14, "c": 7.6, "beta": 119.4}, "sites": [["Li", "2a", 0, 0, 0], ["Pa", "2d", 0, 0.5, 0.5], ["I", "4i", 0.1345, 0, 0.464], ["I", "4i", 0.3796, 0, 0.0362]], "relaxed_in": "r²SCAN+rVV10", "starting_structure": "a calculated one from the Alexandria database"}, "ground_state": {"method": "r²SCAN+rVV10", "program": "dft", "energy_above_hull_meV_per_atom": 38, "magnetic_order": "ferromagnetic", "kind_of_order_is_decided_in_this_method": false}, "notes_on_the_results": {"notes": ["Holes, whose edge lies at the zone-boundary point k = (0.5, 0.5, 0): 1.44 mₑ along b, 170 at 2° from c and 1100 at 2° from the normal to the bc plane, with a harmonic mean of 4.27. Within the layers the mass runs from 1.44 mₑ along b to 170 along c, with a harmonic mean of 2.85, or 2.80 with the heavier counted as 50. Their density-of-states mass, that of one band with both spins which would hold as many carriers as all their valleys do, is 6.66 mₑ. At the edge's own wavevector, the next band of its spin lies 0.08 eV lower. Among the states within 0.1 eV of the edge, that vertical distance falls to about 0.02 eV. The other spin's edge lies about 2.28 eV lower.", "The remaining notes are on the crystal's structure and ground state.", "The crystal's relaxation moved far from the starting structure.", "The ground state's moments on protactinium are the spins alone, without the orbital moments that spin–orbit coupling brings. The real moments on protactinium, and their order, may be quite different, or they may vanish.", "The magnetic order is undecided, since the lowest states are too close to rank with confidence.", "The gap depends on the order: in r²SCAN+rVV10 and on the same k-points, another state, with opposed spins and no net moment, has a gap that is 0.14 eV wider."]}, "run_times": {"this_property": ["r²SCAN+rVV10 single point with band energies, 5 runs (6 atoms, 240 k-points, spin-polarised): from 14 s (bands at 72 k-points) to 35 s (bands at 293 k-points) on 16 vCPUs, summing to 2.2 min.", "BoltzTraP2, band interpolation and Boltzmann transport (6 atoms, 7 bands, 587 irreducible k-points): 9 s on 4 vCPUs (AMD EPYC).", "Together these used 36 vCPU-minutes."]}}